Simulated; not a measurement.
{"formula": "Tl2Pb3USe6", "space_group": "C2/m", "property": "electric field gradients and quadrupole couplings", "method": {"name": "r²SCAN+rVV10", "program": "dft", "known_error": "In our tests on 74 crystals, none a known magnet or with a U, 83 quadrupole couplings lay typically 10% from the measured ones, but small ones can be far off, and in four salts with nearly degenerate d orbitals Fe's Mössbauer splittings were mostly 1.6 to 3 times too large."}, "notes": ["The gradients are for atoms at rest. Vzz is the tensor's principal value of largest size. A site's number counts its element's sites in the structure's order.", "Spin–orbit coupling is left out, which can move the gradients at and beside Tl, Pb and U. In our tests it moved some heavy elements' by next to nothing, and Bi's in Bi₂Se₃ by over half.", "We haven't compared a gradient at Tl, Pb1 and Pb2 with measurement, so the known error doesn't cover it.", "The gradients are those of the magnetic state, whose order, uneven filling of the orbitals or slight distortion can give a site a gradient or an asymmetry that the structure's symmetry forbids. Where it makes a site's atoms differ, the largest is given.", "The remaining notes are on the crystal's structure and ground state.", "A partly filled 5f shell has several states in r²SCAN, and a calculation can end in one that is up to 0.1 eV per atom above the lowest, with another gap and another ranking of the magnetic orders.", "The ground state's moments on uranium are the spins alone, without the orbital moments that spin–orbit coupling brings. The real moments on uranium, and their order, may be quite different, or they may vanish.", "r²SCAN puts the filled 5f levels of uranium too high and the empty ones too low, so the real gap may be much wider than r²SCAN's.", "The ground state's band edges weren't searched for again with spin–orbit coupling, so its gap with that may be too wide. The ground state's two gaps alone don't show whether spin–orbit coupling has inverted the bands.", "With spin–orbit coupling a gap in r²SCAN+rVV10 is usually too narrow, unless the bands are inverted, so it needn't be nearer the real one than the gap without.", "r²SCAN+rVV10 can choose the wrong magnetic order, or give one to a crystal that really has none."], "caution": "The crystal's structure or ground state is in some doubt; see the notes after the results.", "values": {"sites": {"Tl": {"Vzz_1e21_V_per_m2": 2.05, "asymmetry": 0.26}, "Pb1": {"Vzz_1e21_V_per_m2": 29.0, "asymmetry": 0.06, "Vzz_axis": "towards a neighbouring Se"}, "Pb2": {"Vzz_1e21_V_per_m2": 7.54, "asymmetry": 0.39, "Vzz_axis": "at 47° to its shortest bond (to Se)"}, "U": {"Vzz_1e21_V_per_m2": null}, "Se1": {"Vzz_1e21_V_per_m2": -6.02, "asymmetry": 0.53}, "Se2": {"Vzz_1e21_V_per_m2": -6.89, "asymmetry": 0.26}}}, "structure": {"cell": {"a": 7.718, "b": 13.309, "c": 7.421, "beta": 110.19}, "sites": [["Tl", "4g", 0, 0.1687, 0], ["Pb", "2c", 0, 0, 0.5], ["Pb", "4h", 0, 0.3404, 0.5], ["U", "2b", 0, 0.5, 0], ["Se", "4i", 0.2786, 0, 0.2555], ["Se", "8j", 0.2289, 0.3517, 0.2407]], "relaxed_in": "r²SCAN+rVV10", "starting_structure": "a calculated one from the Alexandria database"}, "ground_state": {"method": "r²SCAN+rVV10", "program": "dft", "energy_above_hull_meV_per_atom": 18, "magnetic_order": "antiferromagnetic", "kind_of_order_is_decided_in_this_method": false}, "notes_on_the_results": {"notes": ["In 10²¹ V/m², Vzz comes out as −5.99 (asymmetry 0.16) at U. That isn't given as a value, since the f shell may be partly filled, and this calculation can't be relied on for which of its orbitals are filled.", "By Löwdin's projections, Pb1's p orbital along the axis of Vzz holds 0.43 electrons, and the two across it 0.56 each on average; Pb2's p orbital along the axis of Vzz holds 0.49 electrons, and the two across it 0.55 each on average. These counts move charge from anions to cations, so they compare only between sites with like neighbours, and to about 0.03 electron. In our tests an imbalance of under 0.2 electron followed the gradient poorly.", "The remaining notes are on the crystal's structure and ground state.", "The magnetic order is undecided, since the lowest states are too close to rank with confidence.", "The gap depends on the order: in r²SCAN+rVV10 and on the same k-points, another state, with a net moment of 2.0 μB per formula unit, has a gap that is 0.20 eV narrower."]}, "run_times": {"this_property": ["r²SCAN+rVV10 single point with electric field gradients (24 atoms, 75 k-points, spin-polarised): 4.6 min on 16 vCPUs (Intel Xeon).", "r²SCAN+rVV10 single point (24 atoms, 75 k-points, spin-polarised): 16 min on 16 vCPUs (Intel Xeon).", "Together these used 5.4 vCPU-hours."]}}